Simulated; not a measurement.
{"material": "amorphous SiO₂/largely crystalline HfO₂ with an oxide layer of 50% Be and 50% Ga", "family": "dipole layers between amorphous silica and largely crystalline hafnia", "design": {"dopant": "Be", "codopant": "Ga", "share": 50}, "added_cations_1e14_per_cm2": {"Be": 3.63, "Ga": 3.63}, "method": "Learned potentials made this structure. NEP89 quenched the two films, and PET-MAD relaxed them, and then, with every mass set to 25 u, melted the middle of the stack at 5000 K, held it at 3200 K for 4.5 ps, cooled it to 1400 K in 9 ps and then to 100 K, and relaxed it. r²SCAN at 500 eV (PAW, Γ point, dipole correction) then relaxed it for up to 12 steps, towards 0.12 eV/Å. Atoms tagged 0 stayed where the potentials put them, and those tagged 2 moved as one body. The undoped stacks' and crystalline oxides' values were calculated beforehand in the DFT code, with the same PAW files. A threshold shift is the vacuum step of a blank, which is the same stack with a layer of HfO₂, less this stack's.", "check_against_measurements": "This method missed its check: for six elements, differences between mean shifts were 0.32 V off, where 0.25 was allowed and predicting no change gives 0.44. That supports a large change's direction, and not its size. The other quantities are unchecked. No measured shift was compared for Be. No measured shift was compared for Ga.", "limits": "There is no silicon channel, gate metal or fixed charge, and the layer was put at the interface by hand. The potentials have no explicit long-range electrostatics. PET-MAD's energies favour large dipoles more than r²SCAN's do, so it probably exaggerates differences between layers. The slab's free faces can set its gap. The melt's height is fixed by an assumed volume for each oxide, which the added thickness mostly repeats.", "note": "This is one small glass. Its step scatters from glass to glass by 0.6 to 1.2 V, depending on the layer, so only the mean of many is a prediction. A state's shares are as the DFT code divides it among the atoms, and another division would give other shares.", "zero_of_the_shifts": "The blank only adds HfO₂ to HfO₂, which should shift nothing, yet its vacuum step lies 0.26 ± 0.05 V from that of the stack with no layer, for an unknown cause. So the zero of these shifts is unsure by about that much, and those from the blank were mostly more negative than the measured ones.", "threshold_shift_of_all_cells_V": {"mean": 0.03, "standard_error": 0.076, "cells": 126, "mean_from_the_stack_with_no_layer": 0.293}, "r2SCAN": {"vacuum_step_hafnia_less_silica_eV": -1.491, "slab_gap_eV": 4.373, "highest_filled_state_shares": {"O": 0.94, "Si": 0.02, "Hf": 0.02, "Ga": 0.0, "Be": 0.02}, "lowest_empty_state_shares": {"O": 0.41, "Si": 0.0, "Hf": 0.53, "Ga": 0.05, "Be": 0.0}, "threshold_shift_V": 0.485, "largest_force_left_eV_per_angstrom": 0.106, "dopants": {"Be": {"effective_coordination_number": 3.11, "oxygen_bond_angstrom": 1.575, "share_of_its_oxygens_on_Si": 0.7, "share_of_its_oxygens_on_Hf": 0.2}, "Ga": {"effective_coordination_number": 4.33, "oxygen_bond_angstrom": 1.912, "share_of_its_oxygens_on_Si": 0.18, "share_of_its_oxygens_on_Hf": 0.82}}, "Si_O_Si_bridges": 42, "oxygens_on_one_Si": 12, "O_O_bonds": 0}, "structure_from_the_learned_potentials": {"cell_angstrom": [10.5, 10.5, 28.0], "elements": "O Si O Si O O O O O O Si O Si O O O O Si O Si O O O Si O O Si O O O O Si Si Si O O Si O Si O O O O O O O Si Si Si O Si O Si Si O Si O O O O Si O Si Si O O O O O O Si O O Hf O O Hf Hf Hf Hf O Hf O O Hf O Hf Hf Hf Hf O Hf O O O Hf O O Hf Hf O O O O O O O O O O O Hf Hf O O O O O Hf O Hf Hf O Hf Hf O O O Hf O O O O O O O Hf O O O O O O O Ga O O O Ga Be O Be O Be O O Ga O Be Ga O O", "tags": "011100111010010010100100011001100000111000110001110100000111101111111011211212222112122221111221122112222122121211212221211211122221121111121211111111111111111111", "positions_angstrom": [[3.092, 1.121, 7.548], [7.798, 8.681, 11.028], [5.406, 5.675, 9.645], [5.922, 1.947, 11.472], [2.183, 6.984, 5.757], [3.866, 6.94, 7.798], [1.374, 2.112, 9.64], [0.062, 5.984, 10.556], [2.433, 1.311, 11.864], [9.058, 6.115, 8.466], [3.258, 0.149, 11.054], [5.565, 9.463, 7.39], [1.804, 0.98, 8.514], [0.01, 4.163, 8.806], [3.583, 2.873, 5.734], [0.832, 9.074, 6.396], [9.108, 1.946, 9.946], [8.568, 6.41, 6.956], [2.523, 10.424, 9.589], [7.041, 9.083, 7.952], [3.903, 4.361, 8.031], [9.007, 5.23, 12.715], [1.005, 6.893, 8.069], [4.42, 4.039, 6.517], [9.868, 6.897, 6.066], [4.869, 4.218, 14.724], [8.157, 0.533, 15.229], [9.535, 0.22, 5.388], [8.294, 2.97, 8.017], [10.361, 1.656, 11.966], [4.83, 0.74, 11.15], [8.001, 0.454, 5.92], [0.483, 0.132, 6.122], [3.167, 1.306, 5.943], [6.786, 10.088, 5.182], [8.024, 4.979, 6.333], [2.473, 5.221, 11.559], [7.056, 8.964, 9.577], [3.09, 7.912, 12.751], [7.524, 7.674, 7.198], [7.779, 2.079, 5.742], [0.487, 0.898, 7.569], [7.429, 1.399, 11.851], [6.75, 1.436, 15.411], [7.997, 10.326, 7.449], [5.934, 3.531, 6.724], [3.774, 6.914, 6.153], [9.113, 3.418, 9.301], [1.258, 2.27, 11.277], [3.101, 9.18, 11.709], [7.532, 3.424, 6.665], [6.846, 8.419, 12.361], [3.947, 5.738, 8.904], [5.308, 9.598, 5.793], [4.627, 8.132, 5.442], [0.841, 7.464, 6.545], [4.285, 0.281, 5.376], [5.957, 3.065, 10.339], [5.544, 2.796, 12.879], [8.876, 9.93, 11.183], [8.945, 1.077, 11.302], [4.343, 5.45, 5.689], [0.088, 5.816, 8.942], [5.138, 4.431, 13.138], [8.282, 4.519, 10.286], [6.343, 5.529, 12.835], [1.503, 3.868, 11.647], [2.732, 5.65, 9.989], [9.254, 1.615, 14.742], [1.712, 0.873, 5.311], [9.069, 5.748, 11.222], [4.099, 0.955, 14.888], [3.702, 3.122, 20.811], [6.389, 8.161, 17.284], [2.112, 6.629, 12.343], [8.903, 8.369, 22.766], [1.31, 8.415, 17.535], [10.199, 3.118, 22.394], [2.288, 8.37, 21.293], [4.951, 3.118, 22.395], [6.423, 10.118, 21.003], [6.544, 1.396, 17.565], [7.897, 3.189, 17.178], [8.952, 6.617, 20.808], [9.366, 10.246, 18.687], [8.902, 1.371, 22.765], [10.199, 6.617, 22.393], [10.201, 10.117, 22.394], [7.536, 1.368, 21.29], [4.182, 9.569, 15.263], [0.546, 10.332, 17.384], [3.83, 3.11, 18.666], [5.083, 4.765, 18.838], [8.951, 10.117, 20.808], [3.654, 8.371, 22.769], [6.485, 4.837, 17.378], [10.394, 8.43, 19.059], [3.653, 4.875, 22.77], [2.287, 4.871, 21.294], [3.815, 6.488, 18.664], [10.154, 7.413, 16.832], [0.844, 4.868, 22.816], [3.653, 1.371, 22.768], [8.903, 4.87, 22.766], [1.174, 6.62, 21.005], [3.873, 4.68, 12.191], [8.953, 3.118, 20.807], [6.096, 8.367, 22.814], [7.806, 6.533, 17.114], [6.425, 3.118, 21.005], [10.333, 1.482, 19.208], [4.951, 10.117, 22.395], [9.248, 3.406, 15.522], [7.822, 8.479, 18.9], [6.095, 1.368, 22.816], [5.248, 6.486, 17.074], [1.174, 3.118, 21.006], [1.174, 10.12, 21.006], [7.538, 4.868, 21.29], [8.138, 7.113, 14.284], [2.286, 1.37, 21.294], [9.178, 6.781, 18.671], [2.557, 8.375, 19.176], [7.536, 8.369, 21.29], [4.033, 10.047, 18.725], [4.546, 7.312, 12.826], [5.052, 1.386, 18.967], [3.702, 10.119, 20.81], [4.95, 6.617, 22.394], [6.423, 6.618, 21.003], [3.703, 6.621, 20.81], [7.77, 4.89, 19.107], [2.245, 6.499, 17.29], [0.845, 8.368, 22.818], [0.034, 5.0, 15.693], [2.289, 3.201, 17.291], [9.231, 3.21, 18.762], [2.606, 4.836, 19.223], [10.344, 2.74, 17.078], [0.845, 1.368, 22.818], [5.306, 3.01, 17.006], [6.095, 4.867, 22.816], [5.058, 8.238, 18.849], [2.585, 1.242, 19.029], [1.174, 1.593, 17.817], [2.804, 8.599, 14.212], [7.832, 4.753, 15.108], [8.153, 9.773, 14.32], [1.269, 4.846, 17.268], [6.252, 4.492, 10.038], [10.313, 5.008, 18.513], [7.369, 8.498, 14.062], [3.072, 9.461, 16.945], [7.801, 5.62, 13.673], [8.407, 7.188, 10.903], [5.968, 8.575, 15.271], [5.151, 2.409, 14.957], [7.824, 1.374, 19.147], [5.942, 7.093, 12.515], [9.187, 6.418, 15.589], [5.56, 10.123, 17.261], [8.269, 0.135, 16.888]]}, "structure_after_r2SCAN": {"cell_angstrom": [10.5, 10.5, 28.0], "elements": "O Si O Si O O O O O O Si O Si O O O O Si O Si O O O Si O O Si O O O O Si Si Si O O Si O Si O O O O O O O Si Si Si O Si O Si Si O Si O O O O Si O Si Si O O O O O O Si O O Hf O O Hf Hf Hf Hf O Hf O O Hf O Hf Hf Hf Hf O Hf O O O Hf O O Hf Hf O O O O O O O O O O O Hf Hf O O O O O Hf O Hf Hf O Hf Hf O O O Hf O O O O O O O Hf O O O O O O O Ga O O O Ga Be O Be O Be O O Ga O Be Ga O O", "tags": "011100111010010010100100011001100000111000110001110100000111101111111011211212222112122221111221122112222122121211212221211211122221121111121211111111111111111111", "positions_angstrom": [[3.092, 1.121, 7.548], [7.829, 8.668, 10.977], [5.402, 5.699, 9.643], [5.969, 1.971, 11.312], [2.183, 6.984, 5.757], [3.866, 6.94, 7.798], [1.42, 2.145, 9.611], [0.065, 5.963, 10.56], [2.487, 1.324, 11.82], [9.058, 6.115, 8.466], [3.297, 0.161, 10.997], [5.565, 9.463, 7.39], [1.804, 0.98, 8.514], [0.032, 4.168, 8.772], [3.583, 2.873, 5.734], [0.832, 9.074, 6.396], [9.193, 1.923, 9.888], [8.568, 6.41, 6.956], [2.492, 10.405, 9.577], [7.041, 9.083, 7.952], [3.903, 4.361, 8.031], [9.008, 5.132, 12.74], [1.005, 6.893, 8.069], [4.42, 4.039, 6.517], [9.868, 6.897, 6.066], [4.785, 4.358, 14.452], [8.16, 0.67, 14.897], [9.535, 0.22, 5.388], [8.294, 2.97, 8.017], [10.409, 1.595, 11.909], [4.862, 0.768, 11.032], [8.001, 0.454, 5.92], [0.483, 0.132, 6.122], [3.167, 1.306, 5.943], [6.786, 10.088, 5.182], [8.024, 4.979, 6.333], [2.418, 5.232, 11.471], [7.075, 8.915, 9.55], [3.085, 7.91, 12.688], [7.524, 7.674, 7.198], [7.779, 2.079, 5.742], [0.487, 0.898, 7.569], [7.458, 1.396, 11.728], [6.73, 1.522, 15.064], [7.997, 10.326, 7.449], [5.934, 3.531, 6.724], [3.774, 6.914, 6.153], [9.153, 3.405, 9.274], [1.291, 2.26, 11.246], [3.2, 9.192, 11.662], [7.532, 3.424, 6.665], [6.753, 8.507, 12.21], [3.947, 5.738, 8.904], [5.308, 9.598, 5.793], [4.627, 8.132, 5.442], [0.841, 7.464, 6.545], [4.285, 0.281, 5.376], [6.025, 3.044, 10.138], [5.606, 2.905, 12.663], [8.922, 9.901, 11.101], [8.99, 1.045, 11.232], [4.343, 5.45, 5.689], [0.094, 5.816, 8.933], [5.13, 4.53, 12.895], [8.333, 4.488, 10.287], [6.358, 5.595, 12.557], [1.472, 3.866, 11.628], [2.664, 5.672, 9.908], [9.205, 1.806, 14.425], [1.712, 0.873, 5.311], [9.081, 5.697, 11.238], [4.082, 1.095, 14.511], [3.698, 3.339, 20.415], [6.433, 8.369, 16.97], [2.088, 6.634, 12.288], [8.898, 8.586, 22.37], [1.357, 8.67, 17.145], [10.195, 3.335, 21.998], [2.284, 8.587, 20.897], [4.947, 3.335, 21.999], [6.419, 10.335, 20.607], [6.562, 1.57, 17.215], [7.896, 3.326, 16.822], [8.948, 6.834, 20.412], [9.406, 10.467, 18.32], [8.898, 1.588, 22.369], [10.195, 6.834, 21.997], [10.196, 10.334, 21.998], [7.532, 1.585, 20.894], [4.224, 9.746, 14.964], [0.553, 10.57, 16.998], [3.848, 3.307, 18.267], [5.07, 4.953, 18.381], [8.947, 10.334, 20.412], [3.649, 8.588, 22.373], [6.541, 5.037, 16.905], [10.429, 8.651, 18.689], [3.649, 5.092, 22.374], [2.283, 5.088, 20.898], [3.85, 6.684, 18.264], [10.178, 7.752, 16.449], [0.84, 5.085, 22.42], [3.649, 1.588, 22.372], [8.899, 5.087, 22.37], [1.17, 6.837, 20.609], [3.869, 4.692, 11.941], [8.949, 3.335, 20.411], [6.092, 8.584, 22.418], [7.872, 6.754, 16.738], [6.42, 3.335, 20.609], [10.359, 1.729, 18.803], [4.946, 10.334, 21.999], [9.181, 3.649, 15.086], [7.841, 8.674, 18.561], [6.091, 1.585, 22.42], [5.298, 6.711, 16.696], [1.17, 3.335, 20.61], [1.17, 10.337, 20.61], [7.533, 5.085, 20.894], [8.092, 7.206, 13.99], [2.282, 1.586, 20.898], [9.218, 7.01, 18.305], [2.572, 8.601, 18.789], [7.532, 8.586, 20.894], [4.04, 10.265, 18.362], [4.521, 7.257, 12.774], [5.075, 1.589, 18.619], [3.698, 10.336, 20.414], [4.946, 6.834, 21.998], [6.419, 6.835, 20.607], [3.699, 6.838, 20.414], [7.78, 5.098, 18.698], [2.259, 6.723, 16.902], [0.841, 8.586, 22.422], [-0.054, 5.264, 15.366], [2.297, 3.418, 16.887], [9.236, 3.43, 18.36], [2.595, 5.045, 18.812], [10.335, 2.996, 16.639], [0.841, 1.584, 22.422], [5.306, 3.133, 16.62], [6.091, 5.084, 22.42], [5.071, 8.44, 18.492], [2.583, 1.463, 18.622], [1.168, 1.834, 17.385], [2.781, 8.629, 14.119], [7.546, 4.83, 14.916], [8.221, 9.877, 14.019], [1.292, 5.067, 16.938], [6.253, 4.497, 9.951], [10.333, 5.241, 18.149], [7.314, 8.641, 13.839], [3.076, 9.74, 16.602], [7.696, 5.686, 13.538], [8.426, 7.156, 10.98], [6.03, 8.765, 14.945], [5.14, 2.546, 14.671], [7.851, 1.561, 18.775], [5.905, 7.156, 12.35], [9.304, 6.756, 15.223], [5.545, 10.306, 16.89], [8.262, 0.266, 16.55]]}, "run_times": ["melt and quench of 2 cells with the learned potential PET-MAD, 64 runs (162 atoms): 2,162 to 5,181 s each on 4 vCPUs (AMD EPYC, Intel Xeon).", "r²SCAN relaxation, 127 runs (162 atoms): 99 to 544 s each on 16 vCPUs (AMD EPYC, Intel Xeon).", "HSE06 single point, 4 runs (162 atoms): 390 to 727 s each on 16 vCPUs (AMD EPYC, Intel Xeon)."]}